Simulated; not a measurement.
{"formula": "Bi2Se2S", "space_group": "R-3m", "property": "lattice thermal conductivity", "of": {"temperature_K": 600}, "method": {"name": "the phonons' Boltzmann equation with three-phonon, four-phonon and isotope scattering, and wave-like tunnelling between branches, on forces from r²SCAN+rVV10", "program": "The DFT code, phono3py 4.13 and FourPhonon 1.3, with our own scripts for the force constants", "known_error": "In our test of r²SCAN+rVV10 near 300 K on 14 crystals of layers or chains, and none of molecules, it was typically a factor of 1.4 from the measured value, and mostly too high."}, "notes": ["The crystal is taken as perfectly ordered, and any mixing of its elements on one kind of site, as in a solid solution, would usually lower the conductivity, and greatly if their masses differ widely.", "The conductivity is a mean over directions, for the perfect lattice as it is at 0 K, whether or not that survives to this temperature.", "The force constants were fitted to the forces in 114 randomly displaced supercells, with Born charges found by perturbation theory with r²SCAN.", "The strongest bonds set the cubic forces' share, which says little of a loosely held atom.", "The carriers' medians are weighted by the heat that each mode carries, and that of the free path needn't be the product of the other two. These medians follow whichever modes still carry the heat, so more scattering can raise them.", "Branches are counted from the lowest at each wavevector.", "The phonons' mesh has 2,601 wavevectors, and a listed mode's share of the heat is that of all its equivalent wavevectors together. The modes nearest Γ also stand for the longer waves that the mesh misses, so their shares, and those of the lowest frequencies, depend on the mesh.", "Tunnelling between branches is in the conductivity, and is left out of the shares of the heat and of the medians. Tunnelling isn't calculated again for any figure in grains, with one isotope or without four-phonon scattering.", "The grains' walls are taken to scatter every phonon.", "Wavevectors q are in the reciprocal axes of the conventional cell.", "The vibrations are calculated without spin–orbit coupling, which can shift them with such heavy atoms.", "The remaining notes are on the crystal's structure and ground state.", "Without spin–orbit coupling, the gap in r²SCAN+rVV10 of a compound of Pb, Bi or Po can be far wider than the real one, as it is in PbTe and Bi₂Te₃.", "With spin–orbit coupling a gap in r²SCAN+rVV10 is usually too narrow, so it needn't be nearer the real one than the gap without."], "caution": "Some of these results are doubtful; see the notes after them.", "values": {"conductivity_W_per_m_K": 1.2, "conductivity_by_axis_W_per_m_K": {"a": 1.6, "b": 1.6, "c": null}, "isotopically_pure_conductivity_W_per_m_K": 1.2, "conductivity_in_100_nm_grains_W_per_m_K": 0.97, "lattice_thermal_diffusivity_mm2_per_s": 0.84, "isochoric_heat_capacity_MJ_per_m3_K": 1.46, "heat_carriers": {"median_free_path_nm": 18, "median_speed_km_per_s": 1.6, "median_lifetime_ps": 10.0, "percent_of_heat_capacity_that_carries_half_the_heat": 1.0}, "frequency_below_which_heat_is_carried_cm-1": {"50%": 29, "90%": 110}, "percent_of_heat_by_frequency_cm-1": {"0 to 20": 34, "20 to 40": 31, "40 to 60": 14, "60 to 80": 7, "80 to 100": 2, "100 to 120": 3, "120 to 140": 4, "over 140": 4}, "percent_of_heat_by_branch": {"1": 24, "2": 22, "3": 27, "4": 7, "5": 5, "6": 2, "7 to 15": 13}, "modes_that_carry_the_most_heat": [{"branch": 3, "at": "q = (1/17, 0, 0)", "equivalent_wavevectors": 6, "frequency_cm-1": 19, "speed_km_per_s": 3.4, "lifetime_ps": 28, "percent_of_heat": 4.4}, {"branch": 3, "at": "q = (1/17, 0, 1/3)", "equivalent_wavevectors": 6, "frequency_cm-1": 19, "speed_km_per_s": 3.1, "lifetime_ps": 39, "percent_of_heat": 4.3}, {"branch": 3, "at": "q = (0, 0, 1/3)", "equivalent_wavevectors": 2, "frequency_cm-1": 9, "speed_km_per_s": 2.2, "lifetime_ps": 160, "percent_of_heat": 2.4}, {"branch": 2, "at": "q = (0, 1/17, 1/3)", "equivalent_wavevectors": 6, "frequency_cm-1": 11, "speed_km_per_s": 1.6, "lifetime_ps": 82, "percent_of_heat": 2.3}, {"branch": 1, "at": "q = (0, 1/17, 1/3)", "equivalent_wavevectors": 6, "frequency_cm-1": 11, "speed_km_per_s": 1.7, "lifetime_ps": 65, "percent_of_heat": 2.1}, {"branch": 2, "at": "q = (1/17, 0, 0)", "equivalent_wavevectors": 6, "frequency_cm-1": 11, "speed_km_per_s": 2.0, "lifetime_ps": 39, "percent_of_heat": 2.1}, {"branch": 3, "at": "q = (0, 1/17, 1/3)", "equivalent_wavevectors": 6, "frequency_cm-1": 21, "speed_km_per_s": 3.2, "lifetime_ps": 17, "percent_of_heat": 1.9}, {"branch": 1, "at": "q = (1/17, 0, 0)", "equivalent_wavevectors": 6, "frequency_cm-1": 9, "speed_km_per_s": 1.6, "lifetime_ps": 53, "percent_of_heat": 1.9}], "heat_capacity_weighted_anharmonic_linewidth_percent_of_frequency": 7.4, "cubic_forces_at_classical_thermal_displacements_percent_of_harmonic": 26, "four_phonon_percent_of_heat_carrying_phonons_scattering": 13, "tunnelling_percent_of_conductivity": 17}, "structure": {"cell": {"a": 4.096, "c": 28.965}, "sites": [["Bi", "6c", 0, 0, 0.3962], ["Se", "6c", 0, 0, 0.216], ["S", "3a", 0, 0, 0]], "relaxed_in": "r²SCAN+rVV10", "starting_structure": "a calculated one from the Alexandria database"}, "ground_state": {"method": "r²SCAN+rVV10", "program": "dft", "energy_above_hull_meV_per_atom": 0, "magnetic_order": "none"}, "notes_on_the_results": {"notes": ["The lowest value by direction isn't settled, since much of it is tunnelling between modes, which this method overestimates across weakly bound layers or chains. So only the highest counts as a value.", "The conductivity would be 14% higher without four-phonon scattering, and 2% lower in the relaxation-time approximation.", "Our own correction for the longest sound waves, which phono3py's mesh samples poorly, gives 9% of the conductivity.", "At 600 K its phonons are strongly damped. Heat then also shifts their frequencies, which is left out, and can change the value by a third or more.", "A separate calculation of its harmonic spectrum, by frozen waves, found no imaginary mode at its own wavevectors.", "The remaining notes are on the crystal's structure and ground state.", "Learned potentials relaxed some other structures of this formula and put them higher, and DFT didn't calculate them, so one may still be lower."]}, "run_times": {"this_property": ["Drawing of randomly displaced supercells: 1 s on 4 vCPUs (Intel Xeon).", "r²SCAN+rVV10 single point, 70 runs: from 6 s (30 atoms, 2×2×2 k-mesh) to 29 s (30 atoms, 36 k-points) on 16 vCPUs, summing to 13 min.", "r²SCAN+rVV10 single point, 48 runs: from 8 s (20 atoms, 2×2×2 k-mesh) to 29 s (20 atoms, 16 k-points) on 4 vCPUs (AMD EPYC), summing to 15 min.", "r²SCAN DFPT permittivity and Born charges with their ground state (5 atoms, 338 k-points, further k-points of its own for the field's response): 31 s on 16 vCPUs (AMD EPYC).", "phono3py and FourPhonon, phonon Boltzmann transport with three-phonon scattering and randomly sampled four-phonon processes, after a fit of force constants to given forces (5 atoms, 2,601 three-phonon q-points): 4.3 min on 16 vCPUs (AMD EPYC).", "Together these used 5.7 vCPU-hours."]}}